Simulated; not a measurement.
{"formula": "ZrVAs", "space_group": "P2_1/m", "property": "orbital make-up of the electronic states", "method": {"name": "r²SCAN, with Löwdin's projections of the states", "program": "our DFT code", "known_error": "In our tests on 61 crystals, our DFT code and VASP agreed within 0.05 eV on a centre and 1 point on a share nine times in ten, but another choice of orbitals often changes a share by 10 to 60% of itself, and typically moves a centre by 0.1 eV, or by 0.3 for an early metal's d and 0.7 for a metal's p."}, "notes": ["Our DFT code projects the states on free atoms' orbitals, made orthogonal by Löwdin's method, and our own script averages over energy, so counts and shares are approximate.", "A shell's centre is the mean energy of the middle 80% of its filled states, over all its element's atoms, and its marks are the means around their 10% and 90% points. Its count includes its share of the bonds, so a formally empty shell has one too.", "Energies are from the Fermi level, and states are counted down to −17 eV. A shell may have gaps between its marks, so its centre is a mean and needn't be a level. Weight in a distant band can pull a mark far out, and the centre too.", "Densities of states are of both spins, and are converged to about 5%, except beside narrow peaks and in dips. Those at the Fermi level are averaged over about 0.1 eV, so beside a steep edge they take in its tail.", "The rest of the states lies in shells that aren't named, such as most elements' outer s, or in no orbital, as between the atoms. Most metals' empty p shells aren't projected on, so their neighbours' counts and shares take in part of that weight."], "caution": "The crystal's structure or ground state is in some doubt; see the notes after the results.", "structure": {"cell": {"a": 6.955, "b": 3.596, "c": 12.033, "beta": 89.8}, "sites": [["Zr", "2e", 0.0409, 0.25, 0.3826], ["Zr", "2e", 0.1473, 0.25, 0.0873], ["Zr", "2e", 0.5408, 0.25, 0.2803], ["V", "2e", 0.1291, 0.25, 0.7966], ["V", "2e", 0.5069, 0.25, 0.9176], ["V", "2e", 0.6264, 0.25, 0.5409], ["As", "2e", 0.2559, 0.25, 0.5902], ["As", "2e", 0.7471, 0.25, 0.078], ["As", "2e", 0.7567, 0.25, 0.7491]], "relaxed_in": "r²SCAN", "starting_structure": "a calculated one from the Alexandria database"}, "values": {"filled_shells": {"Zr 4d": {"electrons_per_atom": 3.3, "centre_eV": -2.56, "lower_mark_eV": -6.9, "upper_mark_eV": -0.7}, "V 3d": {"electrons_per_atom": 4.0, "centre_eV": -1.8, "lower_mark_eV": -4.7, "upper_mark_eV": -0.6}, "As 4s": {"electrons_per_atom": 1.5, "centre_eV": -12.39, "lower_mark_eV": -12.9, "upper_mark_eV": -10.9}, "As 4p": {"electrons_per_atom": 3.7, "centre_eV": -4.6, "lower_mark_eV": -6.1, "upper_mark_eV": -3.0}}, "states_at_the_fermi_level_per_eV_per_atom": 0.23, "mean_states_per_eV_per_atom_in_ranges_from_the_fermi_level": {"−1.5 to 0 eV": 0.69, "−0.3 to 0 eV": 0.29, "0 to 0.3 eV": 0.35, "0 to 1.5 eV": 0.82}, "shares_at_the_fermi_level_percent": {"V 3d": 50, "Zr 4d": 39, "As 4p": 5, "As 4s": 1, "the rest": 5}, "states_at_the_fermi_level_per_eV_per_atom_of_its_element": {"Zr 4d": 0.27, "V 3d": 0.34, "As 4s": 0.005, "As 4p": 0.038}}, "ground_state": {"method": "r²SCAN", "program": "our DFT code", "energy_above_hull_meV_per_atom": 26, "magnetic_order": "antiferromagnetic"}, "notes_on_the_results": {"notes": ["Within 1.5 eV of the Fermi level the density of states, per eV and atom and averaged over about 0.1 eV, is highest (1.33) at the lower end of that range. Within 1.5 eV of the Fermi level it is lowest (0.22) at +0.05 eV.", "The remaining notes are on the crystal's structure and ground state.", "The crystal lies 26 meV per atom above another structure of this formula, one from our own calculations in space group I4/mmm.", "Only some starts reach its moments, and DFT often gives such a metal moments that the real one lacks, so this one's may not be real."]}, "run_times": {"this_property": ["Our DFT code, r²SCAN single point with density of states (18 atoms, 150 k-points, 1,080-point k-mesh for the density of states, spin-polarised): 10 min on 16 vCPUs (Intel Xeon)."]}}